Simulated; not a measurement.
{"formula": "Hf2TiN3", "space_group": "Immm", "property": "electric field gradients and quadrupole couplings", "method": {"name": "r²SCAN", "program": "dft", "known_error": "In our tests on 74 crystals, none a known magnet or with a U, 83 quadrupole couplings lay typically 10% from the measured ones, but small ones can be far off, and in four salts with nearly degenerate d orbitals Fe's Mössbauer splittings were mostly 1.6 to 3 times too large."}, "notes": ["The gradients are for atoms at rest. Vzz is the tensor's principal value of largest size. A coupling is the size of eQVzz/h, for the isotope's tabulated quadrupole moment Q (Stone, IAEA, INDC(NDS)-0833, 2021). A site's number counts its element's sites in the structure's order.", "Spin–orbit coupling is left out, which can move the gradients at and beside Hf. In our tests it moved some heavy elements' by next to nothing, and Bi's in Bi₂Se₃ by over half.", "The gradients are those of the magnetic state, whose order, uneven filling of the orbitals or slight distortion can give a site a gradient or an asymmetry that the structure's symmetry forbids. Where it makes a site's atoms differ, the largest is given. An NQR line leaves out the hyperfine field of that order, which would split it."], "caution": "Some of these results are doubtful; see the notes after them.", "values": {"sites": {"Hf": {"Vzz_1e21_V_per_m2": -1.73, "asymmetry": 0.08, "isotope": "177Hf", "quadrupole_coupling_size_MHz": 141, "highest_NQR_line_MHz": 30.3}, "Ti": {"Vzz_1e21_V_per_m2": -1.28, "asymmetry": 0.05, "isotope": "49Ti", "quadrupole_coupling_size_MHz": 7.67, "highest_NQR_line_MHz": 1.64}, "N1": {"Vzz_1e21_V_per_m2": 1.49, "asymmetry": 0.15, "Vzz_axis": "along b (towards a neighbouring Ti)", "isotope": "14N", "quadrupole_coupling_size_MHz": 0.737, "highest_NQR_line_MHz": 0.58}, "N2": {"Vzz_1e21_V_per_m2": -1.04, "asymmetry": 0.06, "Vzz_axis": "along b (towards a neighbouring Hf)", "isotope": "14N", "quadrupole_coupling_size_MHz": 0.512, "highest_NQR_line_MHz": 0.392}}}, "structure": {"cell": {"a": 3.156, "b": 4.442, "c": 9.452}, "sites": [["Hf", "4i", 0, 0, 0.3369], ["Ti", "2a", 0, 0, 0], ["N", "2d", 0.5, 0, 0.5], ["N", "4j", 0.5, 0, 0.1668]], "relaxed_in": "r²SCAN", "starting_structure": "a calculated one from the Alexandria database"}, "ground_state": {"method": "r²SCAN", "program": "dft", "energy_above_hull_meV_per_atom": 36, "magnetic_order": "antiferromagnetic"}, "notes_on_the_results": {"notes": ["By Löwdin's projections, N1's p orbital along the axis of Vzz holds 1.40 electrons, and the two across it 1.44 each on average; N2's p orbital along the axis of Vzz holds 1.45 electrons, and the two across it 1.42 each on average. These counts move charge from anions to cations, so they compare only between sites with like neighbours, and to about 0.03 electron. In our tests an imbalance of under 0.2 electron followed the gradient poorly.", "At Hf and Ti, a coarser mesh of k-points may change the gradient by up to a quarter, or by 0.04 × 10²¹ V/m² where it is small.", "The remaining notes are on the crystal's structure and ground state.", "Only some starts reach its moments, and DFT often gives such a metal moments that the real one lacks, so this one's may not be real."]}, "run_times": {"this_property": ["r²SCAN single point with electric field gradients, 2 runs (12 atoms, spin-polarised): 41 s (9×9×9 k-mesh) and 75 s (1,470 k-points) on 16 vCPUs (AMD EPYC).", "r²SCAN single point (12 atoms, 800 k-points, spin-polarised): 63 s on 16 vCPUs (AMD EPYC).", "Together these used 48 vCPU-minutes."]}}